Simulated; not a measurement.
{"formula": "PbIBr", "space_group": "P3m1", "property": "relaxed structure and formation energy", "method": {"name": "r²SCAN+rVV10", "program": "dft", "known_error": "On layered crystals in our tests, it missed measured formation enthalpies by 0.08 eV per atom and volumes by 1.9% on average. Its competing phases and elements may have used any of our builds. Put on one zero, their energies agreed within 0.13 meV per atom in nine of ten, but about one magnetic run in fifty ended in another state."}, "notes": ["A learned potential took the relaxation's first steps, and DFT finished it. No distortion of lower symmetry was looked for, except any that an order of spins or orbitals brings, so the crystal may be unstable against one.", "The values with spin–orbit coupling rest on a further run, with no atom moved. All the others leave it out. In our tests on four compounds of Pb, formation energies lay 0.12 eV per atom below measured enthalpies on average without the coupling, and 0.03 below with it.", "The hull is built from a list of measured and predicted phases of these elements, in the same method. Most of those were relaxed by a learned potential and then loosely by DFT, which in a few left the potential's cell as it was.", "Without spin–orbit coupling, which lowers free atoms of Tl, Pb, Bi and Po, the cohesive energy is too high.", "The formation energy is relative to fcc Pb, solid I₂ and solid Br₂.", "Without spin–orbit coupling, the gap in r²SCAN+rVV10 of a halide of Tl or Pb is typically about 10% too narrow.", "With spin–orbit coupling a gap in r²SCAN+rVV10 is usually too narrow, so it needn't be nearer the real one than the gap without."], "values": {"formation_energy_eV_per_atom": -0.872, "energy_above_hull_meV_per_atom": 23, "cohesive_energy_eV_per_atom": 2.88, "band_gap_eV": 2.75, "gap_is_direct": true, "least_direct_gap_eV": 2.75, "density_g_per_cm3": 5.94, "volume_Å3_per_atom": 38.61, "magnetic_order": "none", "formation_energy_with_spin_orbit_eV_per_atom": -0.781, "band_gap_with_spin_orbit_eV": 2.01, "least_direct_gap_with_spin_orbit_eV": 2.01, "dimensions_of_bonding": 2, "is_polar": true, "nearest_neighbours_Å": {"Pb–Br": 3.05, "Pb–I": 3.22}, "neighbours": {"Pb": "3 Br at 3.05 Å and 3 I at 3.22 Å [PbBr₃I₃ octahedron, angles 88 to 94°]", "I": "3 Pb at 3.22 Å", "Br": "3 Pb at 3.05 Å"}, "lowest_mixture_of_other_formulas": [{"formula": "PbBr2", "space_group": "Pnma", "share_of_atoms": 0.5, "formation_energy_eV_per_atom": -1.055, "structure_is_from": "the Materials Project"}, {"formula": "PbI2", "space_group": "P6_3mc", "share_of_atoms": 0.5, "formation_energy_eV_per_atom": -0.732, "structure_is_from": "the Materials Project"}], "energy_above_that_mixture_meV_per_atom": 21}, "structure": {"cell": {"a": 4.484, "c": 6.651}, "sites": [["Pb", "1a", 0, 0, 0], ["I", "1b", "1/3", "2/3", 0.289], ["Br", "1c", "2/3", "1/3", 0.7565]], "relaxed_in": "r²SCAN+rVV10", "before_relaxation": {"source": "a calculated one from the Alexandria database", "space_group": "P3m1", "cell": {"a": 4.571, "c": 7.115}, "sites": [["Pb", "1a", 0, 0, 0], ["I", "1b", "1/3", "2/3", 0.2693], ["Br", "1c", "2/3", "1/3", 0.7737]]}}, "notes_on_the_results": {"notes": ["Through its 3 I and 3 Br, Pb shares edges with 6 Pb.", "The strongest bonds, judged by their lengths, form layers, and the shortest contact between those is I–Br at 4.05 Å.", "The crystal lies 23 meV per atom above another structure of this formula, one from the Materials Project in space group Pnma. That structure has a formation energy of −0.896 eV per atom and 33.7 Å³ per atom, and is listed with 12 atoms in its primitive cell. On its own mesh of k-points, that structure's gap is 2.9 eV in r²SCAN+rVV10. The Materials Project or the COD lists a sample in that space group.", "No moments survive from a start with parallel spins.", "The band gap is direct, at A."]}, "run_times": {"relaxation_and_ground_state": ["The learned potential PET-MAD, first guess at the structure, which DFT may not use (3 atoms): 10 s on 4 vCPUs (AMD EPYC).", "r²SCAN+rVV10 single point, 2 runs (3 atoms): 4 s (75 k-points) and 6 s (100 k-points, spin-polarised) on 4 vCPUs (Intel Xeon).", "r²SCAN+rVV10 relaxation, 2 runs (3 atoms): 12 s (100 k-points, 7 steps) and 13 s (450 k-points, 5 steps) on 4 vCPUs (Intel Xeon).", "r²SCAN+rVV10 single point with band energies, 2 runs (3 atoms, 100 k-points): 5 s (bands at 6 k-points) and 8 s (bands at 74 k-points) on 4 vCPUs (Intel Xeon).", "r²SCAN+rVV10+SOC single point with band energies (3 atoms, 75 k-points, bands at 9 k-points): 8 s on 4 vCPUs (Intel Xeon).", "r²SCAN+rVV10+SOC single point with band energies (3 atoms, 75 k-points, with a search for the band edges over many further k-points): 4 s on 16 vCPUs (Intel Xeon).", "Together these used 5.5 vCPU-minutes."]}}